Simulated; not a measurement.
{"formula": "ZrRu", "space_group": "Pm-3m", "property": "relaxed structure and ground state", "method": {"name": "AM05", "program": "VASP 6.6.1", "in_general": "The crystal is relaxed with density functional theory in VASP, a plane-wave PAW code, using AM05, a GGA functional, with spin. DFT starts from a learned potential's guess (PET-MAD or PET-OMat) where that lies near the starting structure, and from the starting structure too where the guess goes far. A few collinear magnetic orders are tried wherever a moment survives, and the relaxation keeps the starting symmetry unless such an order lowers it. All this is at 0 K, for perfectly ordered crystals, without zero-point energy, spin–orbit coupling, a Hubbard U or long-range dispersion forces. VASP gives the energies, forces and stresses, and our own optimiser moves the atoms and the cell, with the stress corrected for the finite cutoff."}, "values": {"volume_Å3_per_atom": 16.83, "density_g_per_cm3": 9.49, "band_gap_eV": 0.0, "magnetic_order": "none"}, "structure": {"cell": {"a": 3.229}, "sites": [["Zr", "1a", 0, 0, 0], ["Ru", "1b", 0.5, 0.5, 0.5]], "relaxed_in": "AM05", "starting_structure": "a measured one from the Crystallography Open Database", "before_relaxation": {"space_group": "Pm-3m", "cell": {"a": 3.25}, "sites": [["Zr", "1a", 0, 0, 0], ["Ru", "1b", 0.5, 0.5, 0.5]]}}, "measured": ["Measured at an unlisted temperature: a = 3.250 Å (Zeitschrift für Metallkunde 54, 455, 1963; COD 1539013). The relaxed volume is 1.9% smaller."], "notes_on_the_results": {"notes": ["Relaxed ZrRu: space group Pm-3m, 2 atoms in the primitive cell, 16.83 Å³ per atom, 9.49 g/cm³", "Neighbours: Zr has 8 Ru at 2.80 Å and 6 Zr at 3.23 Å. Ru has 8 Zr at 2.80 Å and 6 Ru at 3.23 Å.", "Elemental Zr couldn't be calculated in AM05, so there is no formation energy.", "Magnetism: no moments. No lower state came from starting with parallel spins.", "Band gap (AM05): none, so it is a metal. Its electrons could fill whole bands, but these overlap the next by at least 1.57 eV. The density of states at the Fermi level, averaged over about 0.1 eV, is 0.27 per eV per atom."]}, "run_times": {"this_calculation": ["VASP, AM05 single point, 3 runs (2 atoms, light settings): from 10 s (1,372 k-points) to 11 s (1,372 k-points, spin-polarised) on 16 vCPUs, summing to 32 s.", "The learned potential PET-OMat, finite-difference Hessian to precondition DFT's relaxation, 2 runs (2 atoms): 6 s each on 4 vCPUs (AMD EPYC).", "VASP, AM05 relaxation, 2 runs (2 atoms, 3 steps): 36 s (3,456 k-points) and 41 s (1,372 k-points) on 16 vCPUs.", "VASP, AM05 single point with band energies (2 atoms, 1,372 k-points, bands at 140 k-points): 13 s on 16 vCPUs (Intel Xeon).", "Together these used 33 vCPU-minutes."]}}